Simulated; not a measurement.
{"formula": "LaZn3As3", "space_group": "P6_3/mmc", "property": "band gap", "method": {"name": "HSE06, without phonons or spin–orbit coupling, but for the values that name the coupling", "program": "dft", "known_error": "In our tests on 27 semiconductors to which it gave under 1 eV, HSE06 missed the measured gap by 0.2 eV on average."}, "notes": ["In our tests on 16 gaps under 4 eV, HSE06 with the coupling was 0.2 eV narrower than measured on average, and it can be 1 eV narrower in an ionic crystal."], "caution": "The crystal's structure or ground state is in some doubt; see the notes after the results.", "values": {"band_gap_eV": 0.56, "gap_type": "indirect", "valence_top_at": "Γ", "conduction_bottom_at": "M", "least_direct_gap_eV": 1.24, "least_direct_gap_at": "Γ", "band_gap_with_spin_orbit_eV": 0.48}, "structure": {"cell": {"a": 4.186, "c": 20.756}, "sites": [["La", "2a", 0, 0, 0], ["Zn", "2c", "1/3", "2/3", 0.25], ["Zn", "4f", "1/3", "2/3", 0.6303], ["As", "2d", "1/3", "2/3", 0.75], ["As", "4f", "1/3", "2/3", 0.0891]], "relaxed_in": "r²SCAN", "starting_structure": "a guess, made by putting other elements into another crystal's structure, and relaxing or resizing it with learned potentials"}, "ground_state": {"method": "r²SCAN", "program": "dft", "energy_above_hull_meV_per_atom": 11, "band_gap_eV": 0.36, "magnetic_order": "none"}, "notes_on_the_results": {"notes": ["The gap with spin–orbit coupling is HSE06's, less the 0.08 eV that the coupling takes from the gap in r²SCAN on this structure.", "The remaining notes are on the crystal's structure and ground state.", "The crystal lies 11 meV per atom above another structure of this formula, one built by analogy with a form of PuZn₃As₃, in space group R-3.", "Another structure of this formula, a measured one (COD 4326722) in space group Pnma, lies 8 meV per atom below the crystal."]}, "run_times": {"this_property": ["HSE06 single point with band energies (14 atoms, 98 k-points, bands at 2 k-points): 64 s on 16 vCPUs (AMD EPYC).", "r²SCAN+SOC single point with band energies (14 atoms, 98 k-points, with a search for the band edges over many further k-points): 18 s on 16 vCPUs (AMD EPYC).", "Together these used 22 vCPU-minutes.", "Of these, the runs added for a study of the band edges with spin–orbit coupling (methods run: r²SCAN+SOC) used 4.8 vCPU-minutes.", "A calculation may also rest on runs that weren't added for it."]}}